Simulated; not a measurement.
{"formula": "Mg5Au6", "space_group": "Immm", "property": "orbital make-up of the electronic states", "method": {"name": "r²SCAN, with Löwdin's projections of the states", "program": "our DFT code", "known_error": "In our tests on 61 crystals, our DFT code and VASP agreed within 0.05 eV on a centre and 1 point on a share nine times in ten, but another choice of orbitals often changes a share by 10 to 60% of itself, and typically moves a centre by 0.1 eV, or by 0.3 for an early metal's d and 0.7 for a metal's p."}, "notes": ["Our DFT code projects the states on free atoms' orbitals, made orthogonal by Löwdin's method, and our own script averages over energy, so counts and shares are approximate.", "A shell's centre is the mean energy of the middle 80% of its filled states, over all its element's atoms, and its marks are the means around their 10% and 90% points. Its count includes its share of the bonds, so a formally empty shell has one too.", "Energies are from the Fermi level, and states are counted down to −12 eV. A shell may have gaps between its marks, so its centre is a mean and needn't be a level. Weight in a distant band can pull a mark far out, and the centre too.", "Densities of states are of both spins, and are converged to about 5%, except beside narrow peaks and in dips. Those at the Fermi level are averaged over about 0.1 eV, so beside a steep edge they take in its tail.", "These states are calculated without spin–orbit coupling, which would split Au 5d."], "caution": "Some of these results are doubtful; see the notes after them.", "values": {"filled_shells": {"Au 5d": {"electrons_per_atom": 9.8, "centre_eV": -4.85, "lower_mark_eV": -6.0, "upper_mark_eV": -3.6}}, "states_at_the_fermi_level_per_eV_per_atom": 0.27, "mean_states_per_eV_per_atom_in_ranges_from_the_fermi_level": {"−1.5 to 0 eV": 0.27, "−0.3 to 0 eV": 0.28, "0 to 0.3 eV": 0.26, "0 to 1.5 eV": 0.27}, "shares_at_the_fermi_level_percent": {"Au 5d": 10, "the rest": 90}, "states_at_the_fermi_level_per_eV_per_atom_of_its_element": {"Au 5d": 0.047}}, "structure": {"cell": {"a": 4.578, "b": 6.404, "c": 13.578}, "sites": [["Mg", "2a", 0, 0, 0], ["Mg", "4i", 0, 0, 0.3192], ["Mg", "4j", 0.5, 0, 0.1634], ["Au", "4h", 0, 0.2293, 0.5], ["Au", "8l", 0, 0.2717, 0.1524]], "relaxed_in": "r²SCAN", "starting_structure": "a calculated one from the Alexandria database"}, "ground_state": {"method": "r²SCAN", "program": "our DFT code", "energy_above_hull_meV_per_atom": 58, "magnetic_order": "none"}, "notes_on_the_results": {"notes": ["Within 1.5 eV of the Fermi level the density of states, per eV and atom and averaged over about 0.1 eV, is highest (0.30) at −0.75 eV. Within 1.5 eV of the Fermi level it is lowest (0.25) at −1.00 eV.", "The rest of the states lies in shells that aren't named, such as most elements' outer s, or in no orbital, as between the atoms. At the Fermi level it is so large that the named shells are a poor description. Most metals' empty p shells aren't projected on, so their neighbours' counts and shares take in part of that weight.", "The remaining notes are on the crystal's structure and ground state.", "The crystal's relaxation began in space group C2/m with 11 atoms in the primitive cell, and ended within 0.03 Å of the higher symmetry of space group Immm."]}, "run_times": {"this_property": ["Our DFT code, r²SCAN single point with density of states (11 atoms, 8×8×8 k-mesh, 15×15×15 k-mesh for the density of states): 79 s on 16 vCPUs (Intel Xeon)."]}}